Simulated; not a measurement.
{"formula": "ZnS", "space_group": "P3m1", "property": "spin–orbit splittings at the band edges", "method": {"name": "r²SCAN with spin–orbit coupling", "program": "dft", "known_error": "In our tests on 11 semiconductors with no atom heavier than tellurium, r²SCAN's split-off energies were typically 5% under the measured ones (in Carrier and Wei, arXiv:cond-mat/0403409), while its gaps are usually too narrow, and its spin splittings have had only one test against measurement (Sakano et al., arXiv:1205.3005)."}, "notes": ["The bands, and so the gap, were made self-consistent with spin–orbit coupling, with no atom moved.", "The remaining notes are on the crystal's structure and ground state.", "The gap in r²SCAN is typically 20 to 30% too narrow, by our tests."], "caution": "Some of these results are doubtful; see the notes after them.", "values": {"r²SCAN_gap_without_the_coupling_eV": 2.72, "r²SCAN_gap_with_the_coupling_eV": 2.7, "valence_top_at": "Γ", "conduction_bottom_at": "Γ", "valence_spin_splitting_meV": 0, "valence_spin_splitting_coefficient_α_eV_Å": "under 0.05", "conduction_spin_splitting_meV": 0, "conduction_spin_splitting_coefficient_α_eV_Å": "under 0.05"}, "measured": ["Measured on ZnS (β, F-43m): band gap 3.6 eV (0 K).", "Measured on ZnS (zinc blende, F-43m): band gap 3.68 eV (direct, bulk).", "Measured on ZnS (sphalerite, F-43m): band gap 3.54 eV (298 K)."], "structure": {"cell": {"a": 3.81, "c": 24.913}, "sites": [["Zn", "1a", 0, 0, 0], ["Zn", "1a", 0, 0, 0.2504], ["Zn", "1a", 0, 0, 0.6253], ["Zn", "1b", "1/3", "2/3", 0.1251], ["Zn", "1b", "1/3", "2/3", 0.3755], ["Zn", "1b", "1/3", "2/3", 0.7502], ["Zn", "1c", "2/3", "1/3", 0.5004], ["Zn", "1c", "2/3", "1/3", 0.8751], ["S", "1a", 0, 0, 0.0937], ["S", "1a", 0, 0, 0.3442], ["S", "1a", 0, 0, 0.7189], ["S", "1b", "1/3", "2/3", 0.2189], ["S", "1b", "1/3", "2/3", 0.4691], ["S", "1b", "1/3", "2/3", 0.8439], ["S", "1c", "2/3", "1/3", 0.594], ["S", "1c", "2/3", "1/3", 0.9688]], "relaxed_in": "r²SCAN", "starting_structure": "a calculated one from the Materials Project"}, "ground_state": {"method": "r²SCAN", "program": "dft", "energy_above_hull_meV_per_atom": 0, "magnetic_order": "none"}, "notes_on_the_results": {"notes": ["Without the coupling, the valence edge at Γ has three levels within 21 meV. With it, the second pair of levels there lies 12 meV lower than the first, and the third 64 meV lower. The closest fit to one threefold level has a split-off energy of 55 meV. That doesn't count as a value, since without the coupling another level lies only 128 meV beyond them, and may be among those pairs.", "Without the coupling, the conduction edge isn't a threefold level that lies clear of the other bands, so it gets no split-off energy.", "Spins at the valence edge: the band's two branches lie within 1 meV of each other. Near Γ they have no splitting that is linear in k, or one with a coefficient under 0.05 eV Å.", "Spins at the conduction edge: the band's two branches lie within 1 meV of each other. Near Γ they have no splitting that is linear in k, or one with a coefficient under 0.05 eV Å."]}, "run_times": {"this_property": ["r²SCAN+SOC single point with band energies (16 atoms, 36 k-points, with a search for the band edges): 4.0 min on 16 vCPUs (AMD EPYC)."]}}